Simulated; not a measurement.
{"formula": "V5Si3", "space_group": "I4/mcm", "property": "dilute substitutional solute", "of": {"solute": "Te"}, "method": {"name": "r²SCAN supercell, relaxed in a fixed cell and corrected for its strain", "program": "dft", "known_error": "In pure non-magnetic metals, plain r²SCAN missed 22 measured heats of solution by 0.13 eV on average and up to 0.5, 32 changes of volume by 0.6 Å³ and up to 3.8, with transition metals' the worst, and 18 bindings with a vacancy by 0.07 eV and up to 0.2, and all three heats at saturation were 0.3 to 0.7 eV too high; no compound was checked."}, "notes": ["One atom of Te took the place of one of Si or V in a supercell of 48 atoms that repeats every 9.4 Å, and the atoms were relaxed in the fixed cell. Each of four unlike sites was calculated.", "An element's sites are numbered in the order in which the structure lists them."], "values": {"replaces": "Si", "site": ["Si", "8h", 0.1659, 0.6659, 0], "heat_of_solution_from_its_element_eV": 0.51, "chemical_potential_of_the_replaced_atom_for_that_heat_from_its_element_eV": -1.19, "heat_of_solution_at_saturation_eV": 1.49, "change_of_volume_Å3_per_solute_atom": 8.2}, "structure": {"cell": {"a": 9.351, "c": 4.697}, "sites": [["V", "4b", 0, 0.5, 0.25], ["V", "16k", 0.0745, 0.2246, 0], ["Si", "4a", 0, 0, 0.25], ["Si", "8h", 0.1659, 0.6659, 0]], "relaxed_in": "r²SCAN", "starting_structure": "a measured one from the Crystallography Open Database"}, "ground_state": {"method": "r²SCAN", "program": "dft", "energy_above_hull_meV_per_atom": 0, "magnetic_order": "none"}, "notes_on_the_results": {"notes": ["Its heat of solution on Si2 is 0.51 eV, counted from trigonal Te (space group P3_121). That is for the growth of the host that favours the solute most, with a chemical potential, counted from the element at 0 K, of −1.19 eV for Si, in equilibrium with solid V₃Si from the Materials Project. The heat would be 2.26 eV on Si1, 3.29 eV on V2 and 3.38 eV on V1, in the growth that favours each. So those differences needn't be site preferences. The Te prefers the site of Si2 to that of V2 by 3.32 eV where the host is grown poorest in Si, and the site of Si2 to that of V2 by 1.88 eV where it is poorest in V. At saturation the heat on Si2 is 1.49 eV, with chemical potentials, counted from the elements at 0 K, of −0.99 eV for Te and −1.19 eV for Si, in equilibrium with solid V₃Si from the Materials Project and solid VTe from the Materials Project. The higher the heat at saturation, the less dissolves.", "With the Te on Si2, relaxing moves the nearest atoms: 10 V by 0.08 Å outwards on average. The Te stays on the site, and as nearest neighbours has 10 V at 2.56 to 2.77 Å. By the cell's stress and the host's bulk modulus, each atom of Te would swell the crystal by 8.2 Å³, or 64% of a mean atom's volume. For the fixed cell's strain, 0.05 eV has been taken off its energy there. For a large misfit, larger cells changed the heats by up to 0.2 eV in our three tests, and may change them by more. This state has no moments, and no run started with one on the solute.", "On Si1 the Te would change the volume by +10.1 Å³, and has 2 Si at 2.48 Å and 8 V at 2.60 Å. On V2 it would change the volume by +11.0 Å³, and has 6 Si at 2.53 to 2.87 Å and 5 V at 2.57 to 2.66 Å. On V1 it would change the volume by +8.6 Å³, and has 2 V at 2.42 Å and 4 Si at 2.69 Å.", "No site between the atoms was calculated. Each cell was relaxed again after the Te had been pushed 0.3 Å off its place, so that no symmetry could hold it. That gained no more than 0.02 eV. A lower form may still have been missed. Zero-point motion and the entropy of vibrations are left out."]}, "run_times": {"this_property": ["Choice of a supercell: 1 s on 16 vCPUs (Intel Xeon).", "r²SCAN single point (16 atoms, 648 k-points): 16 s on 4 vCPUs (AMD EPYC 9R45).", "r²SCAN single point, 10 runs: from 11 s (16 atoms, 648 k-points) to 2.4 min (48 atoms, 6×6×6 k-mesh) on 16 vCPUs, summing to 10 min.", "r²SCAN relaxation in a fixed cell, 12 runs (48 atoms, 3×3×3 k-mesh): from 26 s (5 steps) to 92 s (6 steps) on 16 vCPUs, summing to 10 min.", "Together these used 5.5 vCPU-hours.", "Its runs, timed or not, include those on the perfect crystal, but not any shared ones behind its elements' energies and its competing phases."]}}